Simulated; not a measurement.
{"formula": "ScZrMnNi3", "space_group": "R3m", "property": "magnetic ground state among collinear orders", "method": {"name": "r²SCAN", "program": "dft", "known_error": "On metals of V to Ni other than oxides and halides in our tests, it told rightly whether a magnet has a net moment or is an antiferromagnet in 82 of 96, made strong magnets' net moments 14% too large on average, and gave moments to 13 of 22 that have no magnetic order. Its competing phases and elements may have used any of our builds. Put on one zero, their energies agreed within 0.13 meV per atom in nine of ten, but about one magnetic run in fifty ended in another state."}, "notes": ["The moments are spins alone, and a site's is that within a sphere whose radius is about 0.4 of its atom's shortest bond.", "Moments that are too large can reverse the polarisation's sign, as they do in iron.", "In our tests r²SCAN made most magnetic metals' net moments too large, a few by over half. A weak moment can be several times too large, and even a large one may not be real."], "caution": "Some of these results are doubtful; see the notes after them.", "values": {"magnetic_order": "ferromagnetic", "kind_of_order_is_decided_in_this_method": true, "net_moment_μB_per_formula_unit": 3.06, "magnetisation_T": 0.42, "site_moments_μB": {"Sc": -0.28, "Zr": -0.37, "Mn": 3.14, "Ni": 0.36}, "spin_polarisation_at_fermi_level_percent": -2, "list_of_orders": [{"order": "parallel spins", "energy_meV_per_magnetic_atom": 0}, {"order": "spins opposed in 1/6 of the Mn–Mn pairs at 4.91 Å", "energy_meV_per_magnetic_atom": 43}, {"order": "spins opposed in 1/3 of the Mn–Mn pairs at 4.91 Å", "energy_meV_per_magnetic_atom": 66}, {"order": "spins opposed in 2/3 of the Mn–Mn pairs at 4.91 Å", "energy_meV_per_magnetic_atom": 156}, {"order": "spins opposed in all of the Mn–Mn pairs at 4.91 Å", "energy_meV_per_magnetic_atom": 201}]}, "structure": {"cell": {"a": 4.979, "c": 11.944}, "sites": [["Sc", "3a", 0, 0, 0], ["Zr", "3a", 0, 0, 0.251], ["Mn", "3a", 0, 0, 0.6263], ["Ni", "9b", 0.1669, 0.8331, 0.4591]], "relaxed_in": "r²SCAN", "starting_structure": "a calculated one from the Materials Project"}, "ground_state": {"method": "r²SCAN", "program": "dft", "energy_above_hull_meV_per_atom": 17}, "notes_on_the_results": {"notes": ["By their coarse meshes of k-points, the list's energies can be several meV off.", "The polarisation is averaged over about 0.1 eV, and is negative since it favours the minority spin.", "The opposed moments on Sc and Zr are too small to count in the order's name, and over 0.5 μB they would make it ferrimagnetic.", "This is the lowest state found from six collinear starts. The list's distances and energies, per Mn, are from rougher runs with fewer k-points, on the structure relaxed from parallel spins. With the two compared states relaxed and with the full k-points, the best other state of short period (spins opposed in 1/3 of the pairs at 4.91 Å) lies 62 meV per Mn higher. An order that turns over less often, as with two layers up and two down, or unevenly, as with one spin in four, lies closer to parallel spins, at +39 meV per Mn with the full k-points, but isn't counted as the best other state."]}}